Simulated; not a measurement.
{"formula": "MnRu", "space_group": "Pm-3m", "property": "magnetocrystalline anisotropy and orbital moments", "method": {"name": "r²SCAN with spin–orbit coupling, by second variation with a local stand-in for r²SCAN's exchange–correlation kernel in the spins' response", "program": "dft", "known_error": "We haven't tested its orbital moments against measurements."}, "notes": ["These values belong to the calculated collinear order, which may well not be the real one, and another order would have others.", "Orbital moments are means over a site's atoms, within atomic spheres, in second variation, and positive where parallel to the atom's spin.", "The finest k-mesh has 1,372 points, with 29 empty bands and a smearing of 0.1 eV.", "The remaining notes are on the crystal's structure and ground state.", "r²SCAN can give a metal moments that are too large, or that the real one lacks, and can choose the wrong order.", "r²SCAN's large moments on Mn made several metals' volumes over 5% too large in our tests."], "structure": {"cell": {"a": 2.994}, "sites": [["Mn", "1a", 0, 0, 0], ["Ru", "1b", 0.5, 0.5, 0.5]], "relaxed_in": "r²SCAN", "starting_structure": "a calculated one from the Open Quantum Materials Database"}, "values": {"anisotropy_constant_MJ_per_m3": null, "spin_magnetisation_T": 1.36, "orbital_moments_μB": {"spins along a": {"Mn": 0.022, "Ru": 0.046}}}, "ground_state": {"method": "r²SCAN", "program": "dft", "energy_above_hull_meV_per_atom": 0, "magnetic_order": "ferromagnetic"}, "notes_on_the_results": {"notes": ["Spin–orbit coupling is added to the collinear state by second variation. In r²SCAN the spin moments within atomic spheres are Mn 3.41, Ru −0.26 μB.", "The crystal and its order are cubic, so to second order in the coupling no direction is favoured. The fourth-order constant that is left isn't calculated. In a metal it is usually some hundredths of a MJ/m³, but can be much more where an atom has a large orbital moment."]}, "run_times": {"this_property": ["r²SCAN single point with force-theorem magnetic anisotropy (2 atoms, 1,372 k-points, spin-polarised): 9 s on 4 vCPUs (AMD EPYC)."]}}